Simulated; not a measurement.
{"formula": "Nd2NiB10", "space_group": "Pbam", "property": "electric field gradients and quadrupole couplings", "method": {"name": "r²SCAN", "program": "our DFT code", "known_error": "In our tests on 74 crystals, 83 quadrupole couplings of various elements lay typically 10% from the measured ones, and within 25% four times in five, though small ones can be far off."}, "notes": ["The gradients are for atoms at rest. Vzz is the tensor's principal value of largest size. A coupling is the size of eQVzz/h, for the isotope's tabulated quadrupole moment Q (Stone, IAEA, INDC(NDS)-0833, 2021). A site's number counts its element's sites in the structure's order.", "The gradient at Ni is less sure than the known error says. In our repeats of gradients over 0.3 × 10²¹ V/m² that passed our other checks, our DFT code's and VASP's sizes differed by over a quarter at 17 of 48 sites of Ni and 12 of 44 of Ir, against 4% of all others.", "In our tests on five metals of lanthanides with 4f in the core, each relaxed in both codes, our DFT code's and VASP's gradients at atoms other than the lanthanide and Pt differed by up to a quarter, and small ones and their asymmetries by more.", "Any hyperfine field from the 4f moments of Nd is left out.", "The remaining notes are on the crystal's structure and ground state.", "Nd is calculated as trivalent, with its 4f electrons held in the core, so their moment and levels are left out. Its PAW file is pslibrary's, regenerated with an added f projector that was set by agreement with VASP."], "caution": "Some of these results are doubtful; see the notes after them.", "values": {"sites": {"Nd": {"Vzz_1e21_V_per_m2": null}, "Ni": {"Vzz_1e21_V_per_m2": -5.39, "asymmetry": 0.86, "isotope": "61Ni", "quadrupole_coupling_size_MHz": 21.1, "highest_NQR_line_MHz": 11.8}, "B1": {"Vzz_1e21_V_per_m2": -0.93, "asymmetry": 0.4, "Vzz_axis": "towards a neighbouring B", "isotope": "11B", "quadrupole_coupling_size_MHz": 0.914, "highest_NQR_line_MHz": 0.47}, "B2": {"Vzz_1e21_V_per_m2": -0.91, "asymmetry": 0.6, "Vzz_axis": "towards a neighbouring B", "isotope": "11B", "quadrupole_coupling_size_MHz": 0.888, "highest_NQR_line_MHz": 0.47}, "B3": {"Vzz_1e21_V_per_m2": -0.95, "asymmetry": 0.03, "Vzz_axis": "towards a neighbouring B", "isotope": "11B", "quadrupole_coupling_size_MHz": 0.937, "highest_NQR_line_MHz": 0.469}, "B4": {"Vzz_1e21_V_per_m2": -1.07, "asymmetry": 0.27, "Vzz_axis": "along c (towards a neighbouring B)", "isotope": "11B", "quadrupole_coupling_size_MHz": 1.05, "highest_NQR_line_MHz": 0.531}}}, "structure": {"cell": {"a": 5.622, "b": 11.205, "c": 4.192}, "sites": [["Nd", "4g", 0.1888, 0.3632, 0], ["Ni", "2b", 0, 0, 0.5], ["B", "4h", 0.032, 0.1868, 0.5], ["B", "4h", 0.1269, 0.5413, 0.5], ["B", "4h", 0.1587, 0.6977, 0.5], ["B", "8i", 0.2003, 0.1138, 0.2001]], "relaxed_in": "r²SCAN", "starting_structure": "a calculated one from the Materials Project"}, "ground_state": {"method": "r²SCAN", "program": "our DFT code", "energy_above_hull_meV_per_atom": 0, "magnetic_order_without_4f_moments": "none"}, "notes_on_the_results": {"notes": ["In 10²¹ V/m², Vzz comes out as +2.41 (asymmetry 0.06) at Nd. That isn't given as a value, since the 4f electrons are frozen as a round shell, which leaves out their own gradient.", "By Löwdin's projections, B1's p orbital along the axis of Vzz holds 0.91 electrons, and the two across it 0.84 each on average; B3's p orbital along the axis of Vzz holds 0.91 electrons, and the two across it 0.79 each on average; B4's p orbital along the axis of Vzz holds 0.91 electrons, and the two across it 0.83 each on average. These counts move charge from anions to cations, so they compare only between sites with like neighbours, and to about 0.03 electron. In our tests an imbalance of under 0.2 electron followed the gradient poorly.", "At Ni, a coarser mesh of k-points may change the gradient by up to a quarter, or by 0.04 × 10²¹ V/m² where it is small.", "Where the asymmetry is near 1, Vzz's sign and axis say little."]}, "run_times": {"this_property": ["Our DFT code, r²SCAN single point with electric field gradients, 2 runs (26 atoms): 10 s (192 k-points) and 13 s (378 k-points) on 16 vCPUs (AMD EPYC).", "Our DFT code, r²SCAN single point (26 atoms, 378 k-points): 27 s on 16 vCPUs (AMD EPYC).", "Together these used 13 vCPU-minutes."]}}